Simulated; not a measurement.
{"formula": "YVPd6", "space_group": "P4/mmm", "property": "orbital make-up of the electronic states", "method": {"name": "r²SCAN, with Löwdin's projections of the states", "program": "our DFT code", "known_error": "In our tests on 61 crystals, our DFT code and VASP agreed within 0.05 eV on a centre and 1 point on a share nine times in ten, but another choice of orbitals often changes a share by 10 to 60% of itself, and typically moves a centre by 0.1 eV, or by 0.3 for an early metal's d and 0.7 for a metal's p."}, "notes": ["Our DFT code projects the states on free atoms' orbitals, made orthogonal by Löwdin's method, and our own script averages over energy, so counts and shares are approximate.", "A shell's centre is the mean energy of the middle 80% of its filled states, over all its element's atoms, and its marks are the means around their 10% and 90% points. Its count includes its share of the bonds, so a formally empty shell has one too.", "Energies are from the Fermi level, and states are counted down to −12 eV, or −17 for Y 4d and V 3d. A shell may have gaps between its marks, so its centre is a mean and needn't be a level. Weight in a distant band can pull a mark far out, and the centre too.", "Densities of states are of both spins, and are converged to about 5%, except beside narrow peaks and in dips. Those at the Fermi level are averaged over about 0.1 eV, so beside a steep edge they take in its tail.", "The rest of the states lies in shells that aren't named, such as most elements' outer s, or in no orbital, as between the atoms. Most metals' empty p shells aren't projected on, so their neighbours' counts and shares take in part of that weight.", "The d shell of Y is wide enough to take in part of the neighbours' states, so its weight in the filled states and at the Fermi level can be too high.", "The remaining notes are on the crystal's structure and ground state.", "r²SCAN can give a metal moments that are too large, or that the real one lacks, and can choose the wrong order."], "values": {"filled_shells": {"Y 4d": {"electrons_per_atom": 2.0, "centre_eV": -2.94, "lower_mark_eV": -4.7, "upper_mark_eV": -0.7}, "V 3d": {"electrons_per_atom": 3.6, "centre_eV": -1.98, "lower_mark_eV": -4.5, "upper_mark_eV": -0.2}, "Pd 4d": {"electrons_per_atom": 9.3, "centre_eV": -2.89, "lower_mark_eV": -4.6, "upper_mark_eV": -1.0}}, "states_at_the_fermi_level_per_eV_per_atom": 0.43, "mean_states_per_eV_per_atom_in_ranges_from_the_fermi_level": {"−1.5 to 0 eV": 1.02, "−0.3 to 0 eV": 0.78, "0 to 0.3 eV": 0.32, "0 to 1.5 eV": 0.44}, "shares_at_the_fermi_level_percent": {"V 3d": 44, "Pd 4d": 32, "Y 4d": 5, "the rest": 18}, "states_at_the_fermi_level_per_eV_per_atom_of_its_element": {"Y 4d": 0.17, "V 3d": 1.54, "Pd 4d": 0.19}}, "structure": {"cell": {"a": 3.988, "c": 7.972}, "sites": [["Y", "1a", 0, 0, 0], ["V", "1b", 0, 0, 0.5], ["Pd", "1c", 0.5, 0.5, 0], ["Pd", "1d", 0.5, 0.5, 0.5], ["Pd", "4i", 0, 0.5, 0.2676]], "relaxed_in": "r²SCAN", "starting_structure": "a calculated one from the Alexandria database"}, "ground_state": {"method": "r²SCAN", "program": "our DFT code", "energy_above_hull_meV_per_atom": 13, "magnetic_order": "antiferromagnetic"}, "notes_on_the_results": {"notes": ["Within 1.5 eV of the Fermi level the density of states, per eV and atom and averaged over about 0.1 eV, is highest (1.43) at −1.40 eV. Within 1.5 eV of the Fermi level it is lowest (0.20) at +1.10 eV."]}, "run_times": {"this_property": ["Our DFT code, r²SCAN single point with density of states (16 atoms, 7×7×7 k-mesh, 13×13×13 k-mesh for the density of states, spin-polarised): 2.0 min on 16 vCPUs (AMD EPYC)."]}}